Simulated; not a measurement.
{"formula": "LaMg6Ag2", "space_group": "P4/mmm", "property": "Bader charges", "method": {"name": "r²SCAN, with Bader's analysis of the density", "program": "our DFT code", "known_error": "In our tests on over 100 crystals, our DFT code's and VASP's mean charges of an element differed by 0.01 e in the median, and by about 0.3 e at most, in perchlorates, where our DFT code's match a calculation with all the electrons."}, "notes": ["Sites are numbered by element in the order of the structure's list, and are given only where an element's atoms differ by 0.05 e or more.", "A Bader charge is not an oxidation state: in a salt it's usually smaller, and in an alloy it also counts how the atoms share the space.", "Our own script averages the atoms' charges, and gives any maximum of the density on a bond between two like atoms of a non-metal or metalloid to those atoms.", "Electrons between the atoms, as in an electride, count as an atom's unless the density has a maximum there."], "structure": {"cell": {"a": 4.456, "c": 10.602}, "sites": [["La", "1a", 0, 0, 0], ["Mg", "1b", 0, 0, 0.5], ["Mg", "1d", 0.5, 0.5, 0.5], ["Mg", "4i", 0, 0.5, 0.285], ["Ag", "2h", 0.5, 0.5, 0.1289]], "relaxed_in": "r²SCAN", "starting_structure": "a calculated one from the Alexandria database"}, "values": {"mean_charges_e": {"La": 1.5, "Mg": 0.52, "Ag": -2.31}, "charges_of_unlike_sites_e": {"Mg1": -0.71, "Mg2": -0.2, "Mg3": 1.01}, "mean_basin_volumes_Å3": {"La": 26.0, "Mg": 17.4, "Ag": 40.2}}, "ground_state": {"method": "r²SCAN", "program": "our DFT code", "energy_above_hull_meV_per_atom": 38, "magnetic_order": "none"}, "run_times": {"this_property": ["Our DFT code, r²SCAN single point with Bader charges (9 atoms, 432 k-points): 20 s on 4 vCPUs (AMD EPYC)."]}}